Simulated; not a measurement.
{"formula": "C4H14Al2N2O10P2", "space_group": "P2_1/c", "property": "refractive index and optical absorption", "method": {"name": "r²SCAN+rVV10 by independent particles, moved to HSE06's gap, without excitons, local fields, phonons or spin–orbit coupling", "program": "dft", "known_error": "In our tests on 54 crystals with direct gaps over 1.2 eV, it missed the refractive index measured below the gap by 3% on average, while Abbe numbers were about a quarter too high, and absorption near the edge was often only half the measured."}, "notes": ["Local fields would lower the index and the absorption most for light polarised perpendicular to its layers. In our tests on four layered semiconductors, that index less the one within the layers was 0.2 to 0.6 too high, so a large birefringence may be half the real one, and a small one many times too small or of the wrong sign.", "The onsets share the error of HSE06's gap. In our tests on 19 crystals other than halides to which it gave over 6 eV, HSE06 missed the measured gap, mostly an edge of absorption, by 0.65 eV on average, and was usually too narrow.", "The remaining notes are on the crystal's structure and ground state.", "The gap in r²SCAN+rVV10 is typically 20 to 30% too narrow, by our tests."], "values": {"refractive_index_at_long_wavelengths": 1.59, "electronic_permittivity": 2.53, "refractive_index_at_589_nm": 1.6, "birefringence_at_long_wavelengths": 0.009, "birefringence_at_589_nm": 0.009, "abbe_number": 85, "onset_of_direct_absorption_at_1_per_μm_eV": 7.82, "onset_above_band_gap_eV": 0.67, "onset_of_direct_absorption_at_10_per_μm_eV": 8.81, "direct_absorption_at_589_nm_per_μm": 0, "efficiency_of_an_ideal_solar_cell_0.5_μm_thick_by_direct_absorption_percent": 0.0}, "structure": {"cell": {"a": 8.64, "b": 6.878, "c": 9.423, "beta": 92.39}, "sites": [["N", "4e", 0.0132, 0.0484, 0.1474], ["H", "4e", 0.0044, 0.2487, 0.8999], ["H", "4e", 0.0555, 0.675, 0.3509], ["H", "4e", 0.0594, 0.0105, 0.2497], ["H", "4e", 0.1745, 0.1418, 0.8319], ["H", "4e", 0.2004, 0.2234, 0.0913], ["H", "4e", 0.2248, 0.5304, 0.562], ["H", "4e", 0.4431, 0.0936, 0.9042], ["Al", "4e", 0.463, 0.6416, 0.2224], ["C", "4e", 0.0799, 0.1213, 0.9034], ["C", "4e", 0.1431, 0.0905, 0.0536], ["P", "4e", 0.2929, 0.5989, 0.938], ["O", "4e", 0.1246, 0.606, 0.885], ["O", "4e", 0.3003, 0.5991, 0.1023], ["O", "4e", 0.3707, 0.0868, 0.3842], ["O", "4e", 0.3806, 0.7188, 0.3881], ["O", "4e", 0.4906, 0.0977, 0.8135]], "relaxed_in": "r²SCAN+rVV10", "starting_structure": "a measured one from the Crystallography Open Database"}, "ground_state": {"method": "r²SCAN+rVV10", "program": "dft", "energy_above_hull_meV_per_atom": 71, "magnetic_order": "none"}, "notes_on_the_results": {"notes": ["Every transition is moved up by 1.23 eV, which makes the least direct gap 7.16 eV, as in HSE06. That is also its band gap.", "The transition across r²SCAN+rVV10's least direct gap, at Γ, is forbidden or nearly so: its Kane energy 2|p|²/m is under 0.01 eV. The first transition at that point whose mean Kane energy is 1 eV or more lies 1.65 eV higher.", "Direct absorption that is under 1 per μm, but can still matter in a thick piece, begins at the least direct gap of 7.16 eV.", "Some polarisation reaches 1 per μm at 7.68 eV, and at 8.34 eV all of them do, a spread of 0.67 eV. The first polarisation lies along b and the last at 21° from c, 90° apart."]}, "run_times": {"this_property": ["HSE06 single point with band energies (68 atoms, 12 k-points, bands at 6 k-points): 49 s on 16 vCPUs (AMD EPYC).", "r²SCAN+rVV10 single point with independent-particle optics, 2 runs (68 atoms, 36 k-points): 39 s (1 k-point for the optics, 110 empty bands) and 7.0 min (156 empty bands) on 16 vCPUs (AMD EPYC).", "Together these used 2.3 vCPU-hours."]}}